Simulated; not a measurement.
{"formula": "SrZrGe2O7", "space_group": "C2", "property": "second-order optical susceptibility", "method": {"name": "r²SCAN perturbation theory to third order, for the electrons at low frequency with the ions held", "program": "The DFT code, with our own scripts for the figures over directions", "known_error": "In our tests on 17 crystals with gaps over 1.5 eV in r²SCAN, a main entry was typically 15% from the one measured with infrared light and at worst 3 times it, in NaNO₂, and small entries were far rougher."}, "notes": ["The response has local fields but no excitons, and keeps r²SCAN's own gap, which is about 4.7 eV on its k-mesh, though a mesh can miss the band edges.", "d is half of χ⁽²⁾, in Voigt's notation with x along a, y along b and z normal to both. Symmetry, and Kleinman's at low frequency, gives the entries that aren't listed, and all change sign in the inverted crystal.", "A powder's d is Kurtz and Perry's root mean square over orientations, which ignores phase matching. The largest d is a size, without its sign.", "Miller's ratio is the powder's d over the cube of the mean linear susceptibility.", "The remaining notes are on the crystal's structure and ground state.", "The gap in r²SCAN is typically 20 to 30% too narrow, by our tests."], "structure": {"cell": {"a": 7.211, "b": 8.888, "c": 4.859, "beta": 100.09}, "sites": [["Sr", "2a", 0, 0, 0], ["Zr", "2a", 0, 0.5952, 0], ["Ge", "4c", 0.2166, 0.2725, 0.4275], ["O", "2b", 0, 0.1961, 0.5], ["O", "4c", 0.1225, 0.7788, 0.2642], ["O", "4c", 0.1776, 0.4395, 0.2353], ["O", "4c", 0.2182, 0.6301, 0.7848]], "relaxed_in": "r²SCAN", "starting_structure": "a calculated one from the Open Quantum Materials Database"}, "values": {"powder_d_pm_per_V": 1.16, "largest_d_with_pump_and_harmonic_polarised_alike_pm_per_V": 1.67, "light_polarised_for_that_d": "at θ = 41° from z and φ = 125° from x", "d_pm_per_V": {"d14": -1.06, "d23": 1.01, "d22": -0.72, "d16": -0.54}, "refractive_indices_for_light_polarised": {"at θ = 26° from z and φ = 180° from x": 1.833, "along b": 1.849, "at θ = 64° from z and φ = 0° from x": 1.877}, "miller_ratio_pm_per_V": 0.08}, "ground_state": {"method": "r²SCAN", "program": "dft", "energy_above_hull_meV_per_atom": 12, "magnetic_order": "none"}, "run_times": {"this_property": ["r²SCAN DFPT Raman tensors and χ⁽²⁾ with their ground state (11 atoms, 36 k-points, 80-point k-mesh for the density and further k-points of its own for the field's response): 53 s on 16 vCPUs (AMD EPYC)."]}}